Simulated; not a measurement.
{"fragment": "Al(CH3CH(CH2)CH3)(Me-amd)", "formula": "AlC8H18N2", "abbreviations": {"CH3CH(CH2)CH3": "isobutyl, C4H9", "Me-amd": "N,N'-dimethylacetamidinate, C4H9N2"}, "face": "IrAl(110)", "about": "Part of a network of reactions for the thermal atomic layer deposition of IrAl on itself. The slab was cut from the crystal at rev-vdW-DF2's lattice (a = 3.006 Å), and is 6.5 Å thick, with its lowest 50% of atoms held and Al and Ir outermost. In rev-vdW-DF2 it had the lowest surface energy, by only 1 to 3%, of 8 endings of 5 low-index faces that aren't polar, each in its smallest cell, at chemical potentials midway between those of the film's equilibria with its two neighbouring solids. In rev-vdW-DF2's tests of this slab with Cl, CO and an adatom, a finer k-mesh than the energies' moved an energy of adsorption by up to 0.04 eV (2.2%), a wider cell (where the site was the same) by 0.02 eV (1.0%), and more held layers by 0.08 eV (4.1%), where the percentages are of those energies' mean size.", "method": "Plane-wave PAW DFT. rev-vdW-DF2 made the structures and vibrations, from starts that learned potentials proposed, and r²SCAN+rVV10, optB88-vdW and RPBE are single points on those structures. optB88-vdW is close kin to rev-vdW-DF2, so their agreement shows little, and RPBE has no dispersion, so it binds large fragments too weakly. A star marks what is adsorbed. Each fragment is alone in its cell on a clean face, where a film that grows is crowded and rough. Energies are electronic, with no zero-point energy unless they say so. The slab is Al56Ir56, with its lowest 56 atoms held, in a cell of 1.79 nm² by 25 Å, with a dipole correction. Its k-mesh is 2×2 shifted for structures and 2×2 shifted for energies, which are extrapolated from a Gaussian smearing of 0.2 eV. Each energy had a search for lower electronic states. rev-vdW-DF2's also tested for a magnet, and the other methods have spin only where it found one. Free molecules and solids were relaxed in rev-vdW-DF2 too, in cells and meshes of their own, and each method has one cutoff for them and the slab. Atoms count as bonded within 1.22 times the sum of their covalent radii plus 0.1 Å, and hollows of different stacking aren't told apart. Wavenumbers are with the slab held still, so by the reduced mass the stretch of a bond to one of its atoms is too low, by up to about half where that atom is much the lighter.", "search": "The learned potential PET-MAD relaxed 112 starts, which were made by docking it at random sites. It then tried 96 changes to the lowest. Another learned potential relaxed 144 more starts. DFT relaxed 4 of the proposed structures.", "known_errors": ["Against 9 binding energies of H, O and small molecules on Ru, Rh and Ir, derived from measurements, the mean absolute error was 0.33 eV (29% of the mean size) in rev-vdW-DF2, 0.49 (43%) in r²SCAN+rVV10, 0.33 (29%) in optB88-vdW and 0.29 (25%) in RPBE. In rev-vdW-DF2, all of them were too strong. RPBE's error is mostly that of NH₃ and two alkanes, which it binds too weakly or not at all. In rev-vdW-DF2, 7 differences between them of over 0.2 eV (0.61 on average) were 25% off, and 100% had the right sign. So rev-vdW-DF2 missed our pass mark (0.2 eV and 25%, with differences under 50% off and 85% right in sign). Trends between faces are barely tested. No measured case had a halogen, a precursor or a large ligand, or was on Mo or a compound.", "In all 26 whole reactions that were checked against tabulated enthalpies (of metal halides, carbonyls and RuO₄), all four methods put the way from the gaseous precursor to the film too far uphill, by a mean 1.6 to 1.9 eV a molecule (47% to 57% of the mean size). Their spread doesn't show this error, and how it's shared among the steps is unknown.", "A random 75 early fragments were searched again, about three times as hard and from another seed. In rev-vdW-DF2 that found a state over 0.1 eV lower (3% of a mean formation energy) in 6 of them, by at most 0.8 eV. The larger ones among them had had about 50 to 65 starts on PET-MAD, where later ones have 112."], "first_starts_that_became_something_else_on_PET-MAD": {"Al(Me-amd)* + CH3CH(CH2)CH3*": 2, "Al(CH3CH(CH2)CH3)(CH3CNCH3)(CH3N)*": 1}, "formation_energy_eV": {"reaction": "Al(solid) + 8 CH4(g) + 2 NH3(g) → Al(CH3CH(CH2)CH3)(Me-amd)* + 10 H2(g)", "rev-vdW-DF2": 3.45, "r²SCAN+rVV10": 4.08, "optB88-vdW": 3.09, "RPBE": 6.75, "range": "3.66 eV, 84% of their mean size (0.99 eV without RPBE)", "signs": "agree"}, "in_rev-vdW-DF2": {"bonded": "Al to 1 Al and 1 Ir; N to 1 Al", "bonds_to_the_slab_Å": {"Al1–Ir(s)": [2.44], "Al1–Al(s)": [2.92], "N25–Al(s)": [2.13]}, "own_bonds_Å": {"Al1–C2": 1.99, "C2–C5": 1.53, "C5–H6": 1.15, "C5–C7": 1.52, "C5–C11": 1.53, "Al1–N19": 1.97, "C15–N19": 1.45, "Al1–C20": 2.44, "N19–C20": 1.31, "C20–C21": 1.49, "Al1–N25": 2.05, "C20–N25": 1.39, "N25–C26": 1.47}, "bader_charge_e": 0.56, "bader_charges_e": {"Al1": 2.21, "C2": -0.65, "C5": 0.06, "C7": 0.02, "C11": 0.02, "C15": 0.34, "N19": -1.35, "C20": 0.96, "C21": 0.0, "N25": -1.43, "C26": 0.3}, "work_function_eV": {"clean": 5.18, "with_it": 4.18}, "d_band_centre_of_the_bonded_atoms_when_clean_eV": -1.7, "largest_move_of_a_slab_atom_Å": 0.33, "wavenumbers_cm-1": "45 50 54 69 70 87 97 105 115 126 129 165 178 205 222 233 246 261 276 289 317 338 351 376 426 449 545 562 606 616 647 788 806 887 932 937 941 990 999 1030 1040 1083 1102 1115 1122 1140 1149 1166 1172 1235 1255 1302 1343 1346 1360 1381 1391 1402 1412 1419 1420 1429 1432 1435 1439 1440 1444 1446 1568 2309 2878 2896 2905 2914 2920 2924 2939 2964 2969 2974 2976 2980 2985 2987 3003 3019 3035", "poses_and_their_eV_above_it_on_the_structures_mesh": [["Al to 1 Al and 1 Ir; N to 1 Al", 0.0], ["Al to 1 Al and 1 Ir; N to 1 Al", 0.02], ["Al to 2 Al and 1 Ir; N to 1 Al (×2); C to 1 Ir", 0.19], ["Al to 1 Al and 1 Ir; N to 1 Ir; C to 1 Ir; N to 1 Al", 0.22]], "structure_Å": "Al1 0.00 0.00 2.23; C2 1.14 1.11 3.43; H3 0.67 2.11 3.39; H4 1.03 0.77 4.48; C5 2.62 1.23 3.08; H6 2.70 1.32 1.93; C7 3.39 -0.03 3.46; H8 4.44 0.02 3.14; H9 3.37 -0.17 4.55; H10 2.95 -0.94 3.00; C11 3.28 2.49 3.63; H12 4.32 2.58 3.28; H13 2.73 3.39 3.31; H14 3.29 2.47 4.73; C15 -1.05 -2.77 3.56; H16 -1.17 -2.83 4.66; H17 -1.83 -3.38 3.08; H18 -0.07 -3.20 3.30; N19 -1.09 -1.39 3.12; C20 -2.18 -0.66 3.10; C21 -3.51 -1.06 3.66; H22 -3.52 -0.91 4.75; H23 -4.32 -0.47 3.22; H24 -3.69 -2.13 3.46; N25 -1.96 0.55 2.46; C26 -2.58 1.74 3.08; H27 -3.67 1.73 2.98; H28 -2.30 1.82 4.14; H29 -2.21 2.63 2.54; Al(s) -2.15 0.54 0.33; Ir(s) 0.33 -0.33 -0.17"}, "run_times": ["a search for a fragment's poses with the learned potential PET-MAD (141 atoms): 1,500 s on 16 vCPUs (Intel Xeon).", "relaxations with a learned potential, and not DFT (141 atoms): 34 s on one shared H100.", "rev-vdW-DF2 relaxation of a slab, 5 runs (112 to 141 atoms): 81 to 929 s each on 16 vCPUs (AMD EPYC, Intel Xeon).", "rev-vdW-DF2 single point on a slab, with a search for lower electronic states, 3 runs (112 to 141 atoms): 57 to 543 s each on 16 vCPUs (AMD EPYC).", "r²SCAN+rVV10 single point on a slab, with a search for lower electronic states, 2 runs (112 to 141 atoms): 245 to 261 s each on 16 vCPUs (AMD EPYC).", "optB88-vdW single point on a slab, with a search for lower electronic states, 2 runs (112 to 141 atoms): 75 to 152 s each on 16 vCPUs (AMD EPYC, Intel Xeon).", "RPBE single point on a slab, with a search for lower electronic states, 2 runs (112 to 141 atoms): 50 to 66 s each on 16 vCPUs (AMD EPYC, Intel Xeon).", "rev-vdW-DF2 force constants of an adsorbate by finite differences in the DFT code, 5 runs (141 atoms): 1,104 to 1,828 s each on 16 vCPUs (AMD EPYC, Intel Xeon)."]}